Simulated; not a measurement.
{"formula": "Ba2Au4GeSb3", "space_group": "P-4m2", "property": "Bader charges", "method": {"name": "r²SCAN+rVV10, with Bader's analysis of the density", "program": "our DFT code", "known_error": "In our tests on over 100 crystals, our DFT code's and VASP's mean charges of an element differed by 0.01 e in the median, and by about 0.3 e at most, in perchlorates, where our DFT code's match a calculation with all the electrons."}, "notes": ["Sites are numbered by element in the order of the structure's list, and are given only where an element's atoms differ by 0.05 e or more.", "A Bader charge is not an oxidation state: in a salt it's usually smaller, and in an alloy it also counts how the atoms share the space.", "Our own script averages the atoms' charges, and gives any maximum of the density on a bond between two like atoms of a non-metal or metalloid to those atoms.", "Electrons between the atoms, as in an electride, count as an atom's unless the density has a maximum there.", "The values leave out spin–orbit coupling."], "structure": {"cell": {"a": 4.829, "c": 10.867}, "sites": [["Ba", "2g", 0, 0.5, 0.248], ["Au", "1a", 0, 0, 0], ["Au", "1b", 0.5, 0.5, 0], ["Au", "2g", 0, 0.5, 0.6181], ["Ge", "1c", 0.5, 0.5, 0.5], ["Sb", "1d", 0, 0, 0.5], ["Sb", "2g", 0, 0.5, 0.8694]], "relaxed_in": "r²SCAN+rVV10", "starting_structure": "a calculated one from the Alexandria database"}, "values": {"mean_charges_e": {"Ba": 1.33, "Au": -0.75, "Ge": 0.07, "Sb": 0.09}, "charges_of_unlike_sites_e": {"Au1": -0.64, "Au2": -0.63, "Au3": -0.86, "Sb1": 0.17, "Sb2": 0.05}, "mean_basin_volumes_Å3": {"Ba": 26.4, "Au": 25.7, "Ge": 21.2, "Sb": 25.6}}, "ground_state": {"method": "r²SCAN+rVV10", "program": "our DFT code", "energy_above_hull_meV_per_atom": 15, "magnetic_order": "none"}, "run_times": {"this_property": ["Our DFT code, r²SCAN+rVV10 single point with Bader charges (10 atoms, 384 k-points): 48 s on 4 vCPUs (AMD EPYC)."]}}